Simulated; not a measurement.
{"formula": "USc2C3", "space_group": "Immm", "property": "relaxed structure and formation energy", "method": {"name": "r²SCAN", "program": "dft", "known_error": "On compounds of Pa to Cm in our tests, with or without rVV10, it missed over 50 measured formation enthalpies by 0.07 to 0.08 eV per atom and 147 volumes by 2.2% on average. Its competing phases and elements may have used any of our builds. Put on one zero, their energies agreed within 0.13 meV per atom in nine of ten, but about one magnetic run in fifty ended in another state."}, "notes": ["A learned potential took the relaxation's first steps, and DFT finished it. No distortion of lower symmetry was looked for, except any that an order of spins or orbitals brings, so the crystal may be unstable against one.", "The values with spin–orbit coupling rest on a further run, with no atom moved. All the others leave it out. With Pa to Cm we haven't tested the coupling's effect on the formation energy against measurement, and it can differ much between functionals and between programs.", "The hull is built from a list of measured and predicted phases of these elements, in the same method. Most of those were relaxed by a learned potential and then loosely by DFT, which in a few left the potential's cell as it was.", "In our tests the cohesive energies of 22 transition metals missed by 0.4 eV per atom on average, and a compound carries its elements' errors in proportion.", "In our tests the cohesive energies of Th to Cm missed by up to 1 eV per atom.", "A label such as C1 counts that element's sites, in the structure's order.", "Our list of phases has no other structure of this formula, so none was compared.", "In our tests against measurement, r²SCAN bound uranium's carbides too weakly, by 0.05 to 0.3 eV per atom, and most where they have least carbon.", "Uranium has no stable isotope, so this crystal is radioactive."], "caution": "Some of these results are doubtful; see the notes after them.", "structure": {"cell": {"a": 3.46, "b": 4.727, "c": 10.101}, "sites": [["U", "2a", 0, 0, 0], ["Sc", "4i", 0, 0, 0.3323], ["C", "2d", 0.5, 0, 0.5], ["C", "4j", 0.5, 0, 0.1542]], "relaxed_in": "r²SCAN", "before_relaxation": {"source": "a calculated one from the Alexandria database", "space_group": "Immm", "cell": {"a": 3.469, "b": 4.72, "c": 10.121}, "sites": [["U", "2a", 0, 0, 0], ["Sc", "4i", 0, 0, 0.332], ["C", "2d", 0.5, 0, 0.5], ["C", "4j", 0.5, 0, 0.1541]]}}, "values": {"formation_energy_eV_per_atom": -0.578, "energy_above_hull_meV_per_atom": 0, "cohesive_energy_eV_per_atom": 6.64, "band_gap_eV": 0.0, "states_at_fermi_level_per_eV_per_atom": 0.1, "unenhanced_sommerfeld_coefficient_mJ_per_K2_per_mol_of_atoms": 0.25, "density_g_per_cm3": 7.32, "volume_Å3_per_atom": 13.77, "magnetic_order": "none", "formation_energy_with_spin_orbit_eV_per_atom": -0.62, "band_gap_with_spin_orbit_eV": 0.0, "states_at_fermi_level_with_spin_orbit_per_eV_per_atom": 0.17, "dimensions_of_bonding": 3, "is_polar": false, "nearest_neighbours_Å": {"U–C": 2.33, "Sc–C": 2.37}, "neighbours": {"U": "6 C (4 at 2.33 and 2 at 2.36 Å), 10 Sc (2 at 3.36 and 8 at 3.38 Å) and 2 U at 3.46 Å [UC₆ octahedron, angles 84 to 96°]", "Sc": "6 C (2 at 2.37, 2 at 2.42 and 2 at 2.50 Å), 5 U (1 at 3.36 and 4 at 3.38 Å) and 7 Sc (4 at 3.37, 1 at 3.39 and 2 at 3.46 Å) [ScC₆ octahedron]", "C1": "2 U at 2.36 Å and 4 Sc at 2.42 Å", "C2": "2 U at 2.33 Å and 4 Sc (2 at 2.37 and 2 at 2.50 Å)"}, "lowest_mixture_of_other_formulas": [{"formula": "UScC2", "space_group": "R-3m", "share_of_atoms": 0.571, "formation_energy_eV_per_atom": -0.483, "structure_is_from": "OQMD"}, {"formula": "USc5C5", "space_group": "C2/m", "share_of_atoms": 0.262, "formation_energy_eV_per_atom": -0.613, "structure_is_from": "Alexandria"}, {"formula": "Sc3C4", "space_group": "P4/mnc", "share_of_atoms": 0.167, "formation_energy_eV_per_atom": -0.554, "structure_is_from": "the Materials Project"}], "energy_above_that_mixture_meV_per_atom": -49}, "notes_on_the_results": {"notes": ["The states at the Fermi level are averaged over about 0.1 eV. Its bands overlap so little that this average may be what gives it most of them, so they and the Sommerfeld coefficient are only rough.", "Through its 6 C, U shares edges with 2 U and 10 Sc, and corners with 2 U (U–C–U 180°) and 4 Sc. Through its 6 C, Sc shares edges with 5 U and 7 Sc, and corners with 2 U and 4 Sc (Sc–C–Sc 173 to 180°).", "The formation energy is relative to α-U, hcp Sc (ferromagnetic in r²SCAN, unlike the real metal; the moments lower that metal by about 40 meV per Sc atom) and graphite.", "The relaxed crystal is itself among the listed phases, one from Alexandria.", "No lower state came from starting with parallel or opposed spins.", "Any gap is under 0.05 eV, as the valence and conduction bands touch or nearly do. DFT can miss strong correlation in the 5f bands of uranium, so the real states at the Fermi level may be quite different.", "With spin–orbit coupling it has no gap, as the valence and conduction bands overlap by at least 0.14 eV. Without it there is none, as they touch.", "Its bands, in r²SCAN, touch or overlap only slightly, and that functional can close a real gap."]}, "run_times": {"relaxation_and_ground_state": ["The learned potential PET-OMat, first guess at the structure, which DFT may not use (6 atoms): 10 s on 4 vCPUs (AMD EPYC).", "r²SCAN single point, 9 runs: from 10 s (6 atoms, 432 k-points, light settings) to 35 s (12 atoms, 216 k-points, spin-polarised, light settings) on 4 vCPUs (Intel Xeon), summing to 2.5 min.", "r²SCAN single point, 3 runs (12 atoms, spin-polarised, light settings): from 17 s (240 k-points) to 19 s (216 k-points) on 16 vCPUs (Intel Xeon), summing to 53 s.", "r²SCAN relaxation (6 atoms, 480 k-points, 6 steps): 77 s on 4 vCPUs (Intel Xeon).", "r²SCAN single point with band energies, 2 runs (6 atoms, 540 k-points): 10 s (bands at 1,339 k-points) and 14 s (bands at 408 k-points) on 16 vCPUs (Intel Xeon).", "r²SCAN single point with band energies (6 atoms, 540 k-points, bands at 59 k-points): 23 s on 4 vCPUs (Intel Xeon).", "r²SCAN single point with density of states (6 atoms, 243 k-points, 1,944-point k-mesh for the density of states): 25 s on 4 vCPUs (Intel Xeon).", "r²SCAN+SOC single point with density of states (6 atoms, 243 k-points, 1,944-point k-mesh for the density of states): 9 s on 16 vCPUs (AMD EPYC).", "r²SCAN+SOC single point with band energies (6 atoms, 243 k-points, bands at 11 k-points): 35 s on 4 vCPUs (Intel Xeon).", "Together these used 44 vCPU-minutes."]}}